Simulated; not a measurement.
{"formula": "Ca2Ni4ZnSb3", "space_group": "P-4m2", "property": "electric field gradients and quadrupole couplings", "method": {"name": "r²SCAN", "program": "dft", "known_error": "In our tests on 74 crystals, 83 quadrupole couplings of various elements lay typically 10% from the measured ones, and within 25% four times in five, though small ones can be far off."}, "notes": ["Spin–orbit coupling is left out, which can move the gradients at and beside Sb. In our tests it moved some heavy elements' by next to nothing, and Bi's in Bi₂Se₃ by over half."], "caution": "Some of these results are doubtful; see the notes after them.", "structure": {"cell": {"a": 4.292, "c": 10.102}, "sites": [["Ca", "2g", 0, 0.5, 0.2481], ["Ni", "1a", 0, 0, 0], ["Ni", "1b", 0.5, 0.5, 0], ["Ni", "2g", 0, 0.5, 0.6223], ["Zn", "1c", 0.5, 0.5, 0.5], ["Sb", "1d", 0, 0, 0.5], ["Sb", "2g", 0, 0.5, 0.867]], "relaxed_in": "r²SCAN", "starting_structure": "a calculated one from the Alexandria database"}, "values": {"sites": null}, "ground_state": {"method": "r²SCAN", "program": "dft", "energy_above_hull_meV_per_atom": 17, "magnetic_order": "none"}, "notes_on_the_results": {"notes": ["The gradients are for atoms at rest. Vzz is the tensor's principal value of largest size, in 10²¹ V/m², and η its asymmetry. C_Q is the size of eQVzz/h, for ¹²¹Sb, which has spin 5/2 and Q = −543 mb (Stone, IAEA, INDC(NDS)-0833, 2021). A site's number counts its element's sites in the structure's order. None is given as a value, since a gradient at Sb didn't settle.", "At Sb1, Vzz = −6.73 along c and η = 0, so ¹²¹Sb has C_Q = 88.4 MHz and its highest NQR line at 26.5 MHz.", "The gradient at Sb2 didn't settle, since its Vzz of about +0.12 changes by 0.09 on a coarser mesh of k-points.", "By Löwdin's projections, Sb1's p orbital along the axis of Vzz holds 1.33 electrons, and the two across it 1.34 each on average. These counts move charge from anions to cations, so they compare only between sites with like neighbours, and to about 0.03 electron. In our tests an imbalance of under 0.2 electron followed the gradient poorly.", "Vzz at other sites: Ca +0.48, Ni1 +0.42, Ni2 +0.67, Ni3 +2.73, Zn +1.67.", "At another element's site that isn't called unsure, a coarser mesh of k-points may change the gradient by up to a quarter, or by 0.04 × 10²¹ V/m² where it is small."]}, "run_times": {"this_property": ["r²SCAN single point with electric field gradients (10 atoms, 2,250 k-points): 45 s on 16 vCPUs (AMD EPYC).", "r²SCAN single point with electric field gradients (10 atoms, 968 k-points): 72 s on 4 vCPUs (AMD EPYC).", "r²SCAN single point (10 atoms, 486 k-points): 57 s on 4 vCPUs (AMD EPYC).", "Together these used 21 vCPU-minutes."]}}